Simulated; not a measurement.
{"formula": "Y3CS2", "space_group": "Immm", "property": "plasma frequency and Fermi velocity", "method": {"name": "r²SCAN", "program": "The DFT code and BoltzTraP2 26.3.1", "known_error": "In our tests on 28 metals, its plasma frequencies missed the measured ones by 13% in the median and were mostly too high, most of all in the magnets Fe and FeSn, at 1.7 and 2.6 times the measured."}, "notes": ["BoltzTraP2 interpolated the bands from 290 irreducible k-points. The sums over the Fermi surface are at 300 K, without spin–orbit coupling. The plasma frequency is Drude's, unscreened. All electrons are taken to have one mean free path λ, which isn't calculated. Correlations that make electrons heavier are left out."], "values": {"plasma_frequency_eV": 4.16, "rms_fermi_velocity_1e5_m_per_s": 7.34, "resistivity_times_mean_free_path_1e-16_ohm_m2": 21.3, "lowest_plasma_frequency_eV": 3.8, "highest_plasma_frequency_eV": 4.61, "resistivity_times_mean_free_path_along_best_axis_1e-16_ohm_m2": 18.4, "resistivity_times_mean_free_path_along_worst_axis_1e-16_ohm_m2": 24.7}, "structure": {"cell": {"a": 3.742, "b": 5.411, "c": 11.705}, "sites": [["Y", "2a", 0, 0, 0], ["Y", "4i", 0, 0, 0.3581], ["C", "2d", 0.5, 0, 0.5], ["S", "4j", 0.5, 0, 0.1723]], "relaxed_in": "r²SCAN", "starting_structure": "a calculated one from the Open Quantum Materials Database"}, "ground_state": {"method": "r²SCAN", "program": "dft", "energy_above_hull_meV_per_atom": 33, "magnetic_order": "none"}, "notes_on_the_results": {"notes": ["The plasma frequency is 4.61 eV along b, 4.04 along c and 3.80 along a, with a root mean square of 4.16. On their own k-mesh, these sums have 0.24 states per eV and atom at the Fermi level.", "The resistivity times λ is 18.4 × 10⁻¹⁶ Ω m² along b, 21.8 along c and 24.7 along a, with a harmonic mean of 21.3.", "The remaining notes are on the crystal's structure and ground state.", "The crystal lies 33 meV per atom above another structure of this formula, one built by analogy with a form of Y₆C₂OS₃, in space group C2/m."]}, "run_times": {"this_property": ["r²SCAN single point with band energies (6 atoms, 432 k-points, bands at 112 k-points): 12 s on 4 vCPUs (AMD EPYC).", "r²SCAN single point with band energies, 2 runs (6 atoms, 432 k-points): 8 s (bands at 290 k-points) and 8 s (bands at 320 k-points) on 16 vCPUs (AMD EPYC).", "BoltzTraP2, band interpolation and Boltzmann transport, 2 runs (6 atoms, 3 bands): 5 s (112 irreducible k-points) and 6 s (290 irreducible k-points) on 4 vCPUs (AMD EPYC).", "Together these used 5.8 vCPU-minutes."]}}